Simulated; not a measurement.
{"formula": "Mg6ZnVO8", "space_group": "P4/mmm", "property": "Bader charges", "method": {"name": "r²SCAN+U (U = 1 eV on V), with Bader's analysis of the density", "program": "our DFT code", "known_error": "In our tests on over 100 crystals, our DFT code's and VASP's mean charges of an element differed by 0.01 e in the median, and by about 0.3 e at most, in perchlorates, where our DFT code's match a calculation with all the electrons."}, "notes": ["Sites are numbered by element in the order of the structure's list, and are given only where an element's atoms differ by 0.05 e or more.", "A Bader charge is not an oxidation state: in a salt it's usually smaller, and in an alloy it also counts how the atoms share the space.", "Our own script averages the atoms' charges, and gives any maximum of the density on a bond between two like atoms of a non-metal or metalloid to those atoms.", "The remaining notes are on the crystal's structure and ground state.", "In our tests on oxides, the gap in r²SCAN with a U missed measured ones by 0.5 eV on average, and was about as often too wide as too narrow.", "r²SCAN+U can choose the wrong magnetic order, or give one to a crystal that really has none."], "values": {"mean_charges_e": {"Mg": 1.75, "Zn": 1.31, "V": 1.46, "O": -1.66}, "charges_of_unlike_sites_e": {"O1": -1.51, "O2": -1.74, "O3": -1.67, "O4": -1.7}, "mean_basin_volumes_Å3": {"Mg": 4.5, "Zn": 8.4, "V": 9.2, "O": 13.4}}, "structure": {"cell": {"a": 4.236, "c": 8.457}, "sites": [["Mg", "1a", 0, 0, 0], ["Mg", "1c", 0.5, 0.5, 0], ["Mg", "4i", 0, 0.5, 0.2493], ["Zn", "1b", 0, 0, 0.5], ["V", "1d", 0.5, 0.5, 0.5], ["O", "2e", 0, 0.5, 0.5], ["O", "2f", 0, 0.5, 0], ["O", "2g", 0, 0, 0.2476], ["O", "2h", 0.5, 0.5, 0.2452]], "relaxed_in": "r²SCAN+U (U = 1 eV on V)", "starting_structure": "a calculated one from the Materials Project"}, "ground_state": {"method": "r²SCAN+U", "program": "our DFT code", "energy_above_hull_meV_per_atom": 54, "magnetic_order": "antiferromagnetic"}, "run_times": {"this_property": ["Our DFT code, r²SCAN+U single point with Bader charges (32 atoms, 150 k-points, spin-polarised): 29 s on 16 vCPUs (AMD EPYC)."]}}